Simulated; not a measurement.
{"formula": "AgGaSe2", "space_group": "Pmn2_1", "property": "surface energy and work function", "of": {"face": "(0 1 0)", "termination": "Se, with Ag at 0.10 Å beneath it as cut"}, "method": {"name": "r²SCAN+rVV10 on a slab", "program": "dft", "known_error": "In our r²SCAN tests, work functions were 0.2 eV too low on average and up to 0.7 (37 faces of 16 crystals), and five elements' mean surface energies within 21% of measurement; compounds' are untested."}, "notes": ["The surface stress is rough: in our test on one face of a metal, it went from 0.8 to 1.9 N/m with the mesh and the thickness.", "The cut breaks 8.4 Ag–Se (2.62 Å) bonds per nm², for the two new faces together.", "The slab is bare and stoichiometric. A learned potential (PET-OMat) chose its cut and starting positions, from which r²SCAN+rVV10 relaxed it. A reconstruction may have been missed, and no other thickness was tried.", "The remaining notes are on the crystal's structure and ground state.", "r²SCAN+rVV10 puts Cu's and Ag's filled d levels too high, so such a compound's gap is typically 0.6 to 1.1 eV too narrow, and can close."], "caution": "Some of these results are doubtful; see the notes after them.", "values": {"surface_energy_J_per_m2": 0.37, "work_function_eV": 5.0, "tensile_surface_stress_averaged_over_directions_N_per_m": 0.6, "outer_atoms_move_out_from_slab_middle_A": {"Se": 0.16}}, "structure": {"cell": {"a": 4.056, "b": 8.348, "c": 5.857}, "sites": [["Ag", "2a", 0, 0.1417, 0], ["Ga", "2a", 0, 0.6294, 0.0336], ["Se", "2a", 0, 0.3902, 0.28], ["Se", "2a", 0, 0.8703, 0.2235]], "relaxed_in": "r²SCAN+rVV10", "starting_structure": "a calculated one from the Alexandria database", "slab": {"atoms": 16, "thickness_A": 16.7, "surface_cell": {"a": 4.06, "b": 5.86, "gamma": 90.0}}}, "ground_state": {"method": "r²SCAN+rVV10", "program": "dft", "energy_above_hull_meV_per_atom": 90, "magnetic_order": "none"}, "notes_on_the_results": {"notes": ["The atoms of so soft a crystal can stay where the learned potential left them, with forces under the limit, so the outer atoms' moves are unsure.", "The remaining notes are on the crystal's structure and ground state.", "The crystal lies 90 meV per atom above another structure of this formula, a measured one (COD 1509351) in space group I-42d."]}, "run_times": {"this_property": ["The learned potential PET-OMat, first guess at the structure, which DFT may not use (8 atoms): 10 s on 4 vCPUs (AMD EPYC).", "The learned potential PET-OMat, screening and relaxations of candidate slabs, 3 runs (at most 112 atoms): from 22 s (1 face) to 3.0 min (13 faces) on 16 vCPUs, summing to 4.4 min.", "r²SCAN+rVV10 relaxation in a fixed cell, 4 runs (cell with vacuum): from 23 s (16 atoms, 63 k-points, 5 steps) to 74 s (24 atoms, 35 k-points, 6 steps) on 16 vCPUs, summing to 3.5 min.", "r²SCAN+rVV10 single point, 7 runs: from 15 s (8 atoms, 1,120 k-points) to 60 s (24 atoms, 70 k-points, cell with vacuum) on 16 vCPUs, summing to 3.9 min.", "r²SCAN+rVV10 single point with band energies, 3 runs (24 atoms, cell with vacuum): from 70 s (70 k-points, bands at 22 k-points) to 80 s (60 k-points, bands at 18 k-points) on 16 vCPUs, summing to 3.7 min.", "Together these used 4.1 vCPU-hours.", "These runs were for 4 cuts of its faces together."]}}